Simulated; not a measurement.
{"series": "Permittivity and gap: rock-salt MgO with 2 Be for Mg in 16 formula units, with its cations in a quasi-random order, as a (001) film under biaxial strain", "what_changes": "the strain", "about": "These values are gathered from the members' own records, and the series may have further members that aren't given here. A pair of members is compared in the methods that have both. The methods disagree on it if two put it in opposite orders, each by more than any stated margin, and it's otherwise too close to tell if one is within that margin. Signs are counted likewise. A percentage is null where the mean size is within the margin. Agreement between methods doesn't show that they're right.", "quantities": [{"quantity": "1000 over the static permittivity normal to the film", "methods_and_checks": ["DFT in VASP at 0 K, in small ordered cells, from structures that the learned potential PET-MAD proposed. Each functional has its own relaxations. Of the checks against measurements that bear on such cells, r²SCAN+rVV10 passed 2 and missed 2, as the members' records say. It missed the check of changes with doping and alloying. A doped cell is one arrangement in one shape of cell, either of which can decide the sign of a change. Measured films of about Mg₁₃Be₃O₁₆ have a permittivity of 18 (Lee and others), nearly twice MgO's, which this method misses: r²SCAN+rVV10 gives about 9.6, against MgO's 9.5."], "members": [{"member": "−2%", "note": "By formal charges, its ions' shifts give a polarisation in µC/cm² of 19.2 in r²SCAN+rVV10, 18.6 in PBEsol and 17.9 in the LDA.", "r²SCAN+rVV10": 89.3, "PBEsol": 82.8, "LDA": 88.0}, {"member": "−1%", "note": "By formal charges, its ions' shifts give a polarisation in µC/cm² of 19.4 in r²SCAN+rVV10, 18.9 in PBEsol and 18.3 in the LDA.", "r²SCAN+rVV10": 98.0, "PBEsol": 91.4, "LDA": 96.6}, {"member": "0%", "note": "By formal charges, its ions' shifts give a polarisation in µC/cm² of 19.7 in r²SCAN+rVV10, 19.2 in PBEsol and 18.8 in the LDA.", "r²SCAN+rVV10": 106.0, "PBEsol": 99.3, "LDA": 104.3}, {"member": "+1%", "note": "By formal charges, its ions' shifts give a polarisation in µC/cm² of 20 in r²SCAN+rVV10, 19.6 in PBEsol and 19.2 in the LDA.", "r²SCAN+rVV10": 113.3, "PBEsol": 106.5, "LDA": 111.3}, {"member": "+2%", "note": "By formal charges, its ions' shifts give a polarisation in µC/cm² of 20.4 in r²SCAN+rVV10, 20 in PBEsol and 19.7 in the LDA.", "r²SCAN+rVV10": 120.1, "PBEsol": 113.1, "LDA": 117.5}], "agreement": {"margin": 0.9, "all methods": {"on_each_member's_sign": {"agree": 5, "disagree": 0}, "on_each_pair's_order": {"agree": 10, "disagree": 0}}, "PBEsol against r²SCAN+rVV10": {"on_each_member's_sign": {"agree": 5, "disagree": 0}, "on_each_pair's_order": {"agree": 10, "disagree": 0}, "mean_difference": -6.72, "mean_absolute_difference_as_percent_of_the_mean_size": 6.4, "mean_absolute_difference_in_changes_between_members_as_percent_of_their_mean_size": 1.6}, "LDA against r²SCAN+rVV10": {"on_each_member's_sign": {"agree": 5, "disagree": 0}, "on_each_pair's_order": {"agree": 10, "disagree": 0}, "mean_difference": -1.8, "mean_absolute_difference_as_percent_of_the_mean_size": 1.7, "mean_absolute_difference_in_changes_between_members_as_percent_of_their_mean_size": 4.2}}}, {"quantity": "1000 over the mean static permittivity", "methods_and_checks": ["DFT in VASP at 0 K, in small ordered cells, from structures that the learned potential PET-MAD proposed. Each functional has its own relaxations. Of the checks against measurements that bear on such cells, r²SCAN+rVV10 passed 2 and missed 2, as the members' records say. It missed the check of changes with doping and alloying. A doped cell is one arrangement in one shape of cell, either of which can decide the sign of a change. Measured films of about Mg₁₃Be₃O₁₆ have a permittivity of 18 (Lee and others), nearly twice MgO's, which this method misses: r²SCAN+rVV10 gives about 9.6, against MgO's 9.5."], "members": [{"member": "−2%", "note": "By formal charges, its ions' shifts give a polarisation in µC/cm² of 19.2 in r²SCAN+rVV10, 18.6 in PBEsol and 17.9 in the LDA.", "r²SCAN+rVV10": 102.3, "PBEsol": 94.9, "LDA": 97.7}, {"member": "−1%", "note": "By formal charges, its ions' shifts give a polarisation in µC/cm² of 19.4 in r²SCAN+rVV10, 18.9 in PBEsol and 18.3 in the LDA.", "r²SCAN+rVV10": 103.9, "PBEsol": 97.2, "LDA": 101.3}, {"member": "0%", "note": "By formal charges, its ions' shifts give a polarisation in µC/cm² of 19.7 in r²SCAN+rVV10, 19.2 in PBEsol and 18.8 in the LDA.", "r²SCAN+rVV10": 103.0, "PBEsol": 96.7, "LDA": 101.6}, {"member": "+1%", "note": "By formal charges, its ions' shifts give a polarisation in µC/cm² of 20 in r²SCAN+rVV10, 19.6 in PBEsol and 19.2 in the LDA.", "r²SCAN+rVV10": 100.1, "PBEsol": 94.0, "LDA": 99.4}, {"member": "+2%", "note": "By formal charges, its ions' shifts give a polarisation in µC/cm² of 20.4 in r²SCAN+rVV10, 20 in PBEsol and 19.7 in the LDA.", "r²SCAN+rVV10": 95.3, "PBEsol": 89.3, "LDA": 95.0}], "agreement": {"margin": 0.8, "all methods": {"on_each_member's_sign": {"agree": 5, "disagree": 0}, "on_each_pair's_order": {"agree": 7, "disagree": 1, "too_close_to_tell": 2}}, "PBEsol against r²SCAN+rVV10": {"on_each_member's_sign": {"agree": 5, "disagree": 0}, "on_each_pair's_order": {"agree": 8, "disagree": 0, "too_close_to_tell": 2}, "mean_difference": -6.5, "mean_absolute_difference_as_percent_of_the_mean_size": 6.4, "mean_absolute_difference_in_changes_between_members_as_percent_of_their_mean_size": 16.9}, "LDA against r²SCAN+rVV10": {"on_each_member's_sign": {"agree": 5, "disagree": 0}, "on_each_pair's_order": {"agree": 7, "disagree": 1, "too_close_to_tell": 2}, "mean_difference": -1.92, "mean_absolute_difference_as_percent_of_the_mean_size": 1.9, "mean_absolute_difference_in_changes_between_members_as_percent_of_their_mean_size": 52.2}}}, {"quantity": "the permittivity between fields of ±1 MV/cm normal to the film", "methods_and_checks": ["DFT in VASP at 0 K, in small ordered cells, from structures that the learned potential PET-MAD proposed. Each functional has its own relaxations. For such cells it has no check against measurements. A doped cell is one arrangement in one shape of cell, either of which can decide the sign of a change."], "members": [{"member": "−2%", "r²SCAN+rVV10": 11.2, "PBEsol": 12.1, "LDA": 11.4}, {"member": "−1%", "r²SCAN+rVV10": 10.2, "PBEsol": 11.0, "LDA": 10.4}, {"member": "0%", "r²SCAN+rVV10": 9.45, "PBEsol": 10.1, "LDA": 9.58}, {"member": "+1%", "r²SCAN+rVV10": 8.83, "PBEsol": 9.38, "LDA": 8.97}, {"member": "+2%", "r²SCAN+rVV10": 8.34, "PBEsol": 8.85, "LDA": 8.5}], "agreement": {"margin": 0.3, "all methods": {"on_each_member's_sign": {"agree": 5, "disagree": 0}, "on_each_pair's_order": {"agree": 10, "disagree": 0}}, "PBEsol against r²SCAN+rVV10": {"on_each_member's_sign": {"agree": 5, "disagree": 0}, "on_each_pair's_order": {"agree": 10, "disagree": 0}, "mean_difference": 0.682, "mean_absolute_difference_as_percent_of_the_mean_size": 7.1, "mean_absolute_difference_in_changes_between_members_as_percent_of_their_mean_size": 14.5}, "LDA against r²SCAN+rVV10": {"on_each_member's_sign": {"agree": 5, "disagree": 0}, "on_each_pair's_order": {"agree": 10, "disagree": 0}, "mean_difference": 0.166, "mean_absolute_difference_as_percent_of_the_mean_size": 1.7, "mean_absolute_difference_in_changes_between_members_as_percent_of_their_mean_size": 2.8}}}, {"quantity": "the gap, in eV", "methods_and_checks": ["DFT in VASP at 0 K, in small ordered cells, from structures that the learned potential PET-MAD proposed. Each functional has its own relaxations, but for the hybrids and any G₀W₀, which are on the r²SCAN+rVV10 structures. Of the checks against measurements that bear on such cells, HSE06 passed 1 and missed none, as the members' records say. A doped cell is one arrangement in one shape of cell, either of which can decide the sign of a change."], "members": [{"member": "−2%", "r²SCAN+rVV10": 5.77, "PBEsol": 4.71, "LDA": 5.13, "HSE06": 6.71, "dielectric-dependent hybrid": 8.14}, {"member": "−1%", "r²SCAN+rVV10": 5.63, "PBEsol": 4.58, "LDA": 4.99, "HSE06": 6.57, "dielectric-dependent hybrid": 7.99}, {"member": "0%", "r²SCAN+rVV10": 5.5, "PBEsol": 4.46, "LDA": 4.85, "HSE06": 6.44, "dielectric-dependent hybrid": 7.84}, {"member": "+1%", "r²SCAN+rVV10": 5.38, "PBEsol": 4.35, "LDA": 4.72, "HSE06": 6.31, "dielectric-dependent hybrid": 7.7}, {"member": "+2%", "r²SCAN+rVV10": 5.26, "PBEsol": 4.24, "LDA": 4.6, "HSE06": 6.19, "dielectric-dependent hybrid": 7.57}], "agreement": {"margin": 0.02, "all methods": {"on_each_member's_sign": {"agree": 5, "disagree": 0}, "on_each_pair's_order": {"agree": 10, "disagree": 0}}, "PBEsol against r²SCAN+rVV10": {"on_each_member's_sign": {"agree": 5, "disagree": 0}, "on_each_pair's_order": {"agree": 10, "disagree": 0}, "mean_difference": -1.04, "mean_absolute_difference_as_percent_of_the_mean_size": 18.9, "mean_absolute_difference_in_changes_between_members_as_percent_of_their_mean_size": 7.9}, "LDA against r²SCAN+rVV10": {"on_each_member's_sign": {"agree": 5, "disagree": 0}, "on_each_pair's_order": {"agree": 10, "disagree": 0}, "mean_difference": -0.65, "mean_absolute_difference_as_percent_of_the_mean_size": 11.8, "mean_absolute_difference_in_changes_between_members_as_percent_of_their_mean_size": 4.7}, "HSE06 against r²SCAN+rVV10": {"on_each_member's_sign": {"agree": 5, "disagree": 0}, "on_each_pair's_order": {"agree": 10, "disagree": 0}, "mean_difference": 0.936, "mean_absolute_difference_as_percent_of_the_mean_size": 17.0, "mean_absolute_difference_in_changes_between_members_as_percent_of_their_mean_size": 2.4}, "dielectric-dependent hybrid against r²SCAN+rVV10": {"on_each_member's_sign": {"agree": 5, "disagree": 0}, "on_each_pair's_order": {"agree": 10, "disagree": 0}, "mean_difference": 2.34, "mean_absolute_difference_as_percent_of_the_mean_size": 42.5, "mean_absolute_difference_in_changes_between_members_as_percent_of_their_mean_size": 12.6}}}]}